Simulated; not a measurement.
{"formula": "NiZnP", "space_group": "F-43m", "property": "plasma frequency and Fermi velocity", "method": {"name": "r²SCAN", "program": "The DFT code and BoltzTraP2 26.3.1", "known_error": "In our tests on 28 metals, its plasma frequencies missed the measured ones by 13% in the median and were mostly too high, most of all in the magnets Fe and FeSn, at 1.7 and 2.6 times the measured."}, "notes": ["BoltzTraP2 interpolated the bands from 165 irreducible k-points. The sums over the Fermi surface are at 300 K, without spin–orbit coupling. The plasma frequency is Drude's, unscreened. All electrons are taken to have one mean free path λ, which isn't calculated. Correlations that make electrons heavier are left out."], "structure": {"cell": {"a": 5.442}, "sites": [["Ni", "4a", 0, 0, 0], ["Zn", "4c", 0.25, 0.25, 0.25], ["P", "4d", 0.75, 0.75, 0.75]], "relaxed_in": "r²SCAN", "starting_structure": "a calculated one from the Alexandria database"}, "values": {"plasma_frequency_eV": 6.52, "rms_fermi_velocity_1e5_m_per_s": 7.22, "resistivity_times_mean_free_path_1e-16_ohm_m2": 8.53}, "ground_state": {"method": "r²SCAN", "program": "dft", "energy_above_hull_meV_per_atom": 88, "magnetic_order": "none"}, "notes_on_the_results": {"notes": ["On their own k-mesh, these sums have 0.42 states per eV and atom at the Fermi level."]}, "run_times": {"this_property": ["r²SCAN single point with band energies, 3 runs (3 atoms, 10×10×10 k-mesh): from 6 s (bands at 72 k-points) to 10 s (bands at 320 k-points) on 4 vCPUs, summing to 22 s.", "BoltzTraP2, band interpolation and Boltzmann transport, 2 runs (3 atoms, 3 bands): 6 s (72 irreducible k-points) and 7 s (165 irreducible k-points) on 4 vCPUs (AMD EPYC).", "Together these used 2.3 vCPU-minutes."]}}